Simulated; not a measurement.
{"title": "A matched pair for the selective deposition of Mo: Mo(cht)(CO)₃, with SiMe₃(NMe₂) as the inhibitor, on Mo(110) and on Si₃N₄", "precursor": "Mo(cht)(CO)₃ [tricarbonyl(cycloheptatriene)molybdenum]", "inhibitor": "SiMe₃(NMe₂) [(dimethylamino)trimethylsilane]", "co-reactant": "H₂ [hydrogen]", "series": ["Selective deposition: each precursor, after SiMe₃(NMe₂) [(dimethylamino)trimethylsilane], on two surfaces. The first is bare Mo(110), and the second is amorphous Si₃N₄ with 4.3 NH₂ and 4.3 NH per nm²", "Selective deposition: Mo(cht)(CO)₃ [tricarbonyl(cycloheptatriene)molybdenum], after each inhibitor, on two surfaces. The first is bare Mo(110), and the second is amorphous Si₃N₄ with 4.3 NH₂ and 4.3 NH per nm²"], "method": "Plane-wave PAW DFT, on periodic slabs. Learned potentials quenched any glass and proposed the poses and paths, and r²SCAN+rVV10 refined the lowest, so it gives the structures, bond lengths and charges. The other functionals' energies are single points on those structures, with hybrids only where the slab has a gap. A lower pose or path may exist, and only a few sorts of first reaction were searched. On a layer those were up to three sorts at what is left of the surface, and one attack on the inhibitor.", "known_errors": "Such calculations failed our test of whether they predict a measured selectivity. A kinetic rule, which we fixed beforehand, turned their energies into a call of growth on one surface, on the other, or with no selectivity. It was right for 22 of 50 published cases (44%), where always saying “no selectivity” is right for 25. Of the 25 selective cases it got 6 and had 3 backwards, and it called 9 of the other 25 selective. Where all the functionals agreed it was right for 19 of 38. On 24 further cases it got 11, as does that same guess. This tests the slabs, the energies and that rule together, and says nothing of any one energy's accuracy. The simpler comparisons of rates that are given here weren't tested themselves, and neither they nor the methods' agreement should be read as a forecast of whether or where a film grows. Each surface is one small, ideal patch, which is taken to stay as it is. A rate is that of the most reactive site that was found, however scarce, so a face with few such sites can seem as reactive as one with many. Steps, grain boundaries, dirt, later reactions, the precursor's decomposition in the gas and the growth of nuclei are left out, so a ratio of first steps' rates isn't a film's selectivity. This method's transition states missed our check against measurements: r²SCAN+rVV10 put 18 of 19, mostly of small molecules on silicon and metals, lower against the gas than experiments do, and was off by 0.38 eV on average (76% of their mean size, or 3.7 decades in a rate at 250 °C), and rev-vdW-DF2 by 0.30 eV (59%). A second check judged r²SCAN+rVV10's mean errors by pass marks that we fixed beforehand. Its measurements are mostly of small molecules, and its desorptions mostly of weakly bound ones, near 200 K. The 55 free-energy barriers to desorption from metals were 22% off, mostly too high, which passes, but is no better than guessing one value for all (rev-vdW-DF2 was 30% off, mostly too low, and misses). Without Au and Ag r²SCAN+rVV10's error is 32%, which would miss. The 31 on bare oxides and graphite were 18% off, which passes (rev-vdW-DF2 was 29% off, and misses). The 20 prefactors of desorption were 1.5 decades off, mostly too high, which only just passes, but is no better than guessing one value for all. The 16 free-energy barriers to a first reaction on metals were 26% off, mostly too low, which misses (rev-vdW-DF2 was 26% off, mostly too low, and misses). The 14 free-energy barriers to a layer's decomposition on metals were 51% off, mostly too high, which misses, and is no better than guessing one value for all (rev-vdW-DF2 was 50% off, and misses). The worst was four times too high, in a perfect layer that left its fragments no free site, and 3 more layers gave no value. The 10 chances that a precursor reacts at a collision were 4.2 decades off, too high in 8, which misses, and is no better than guessing one value for all (rev-vdW-DF2 was 4.0 decades off, too high in 8, and misses). About half of those references are our estimates from the dose that saturates a face, whereas the calculation is for its best site. The 12 chances that H₂ or CH₄ reacts at a collision with a metal were 1.6 decades off, too high in 12, which passes (rev-vdW-DF2 was 1.0 decades off, too high in 10, and passes). The 43 full layers' densities were 27% off, which misses. On metals the outcome was right for 42 of 43 molecules that react on heating, and 18 of 27 that leave whole, which misses. Another 5 of its slowest cases hadn't ended. No rate was checked for a precursor of Mo, Ru or Hf, on a native oxide, or for any precursor on a layer. The Si₃N₄ slab isn't in its lowest form. The values here count from the slab as it was prepared, unless they say otherwise.", "definitions": "Energies are electronic ones, in eV, with no zero-point term. A binding energy, a top and a reaction energy count from the surface and the molecule apart, and are negative where they lie lower. A reaction's top is its highest saddle, or what stands in for one, and its products may lie higher still. Its barrier is that top above the whole molecule's bound state, as it's given. No barrier was searched between that state and the gas or a path's start, so the desorption barrier is taken as the binding's size. A reaction's values are those of the site where its path was followed, and its product may lie lower at another. A table of the fastest reaction's rates takes each method's own fastest at each temperature. But on a layer each reaction's way in from the gas was followed too, and gives the top where it's the harder step. A layer's loss counts from the intact layer, with any co-reactant apart. It's that of one of the better-held molecules, so a weaker one may go sooner, and the last ones later. A method that has no value for it is given r²SCAN+rVV10's in the fates. Those and the uptakes are a freshly dosed layer's, before any co-reactant. A star marks what is bound to the surface, and ·H a molecule or ligand that has taken up a hydrogen.", "rates": {"about": "Rates are by transition-state theory, from each named method's energies on r²SCAN+rVV10's structures, with a value for each temperature. The spread is the range of the methods' logarithms. rev-vdW-DF2 and optB88-vdW are close kin, so their agreement shows little. Gases are ideal, with their translation, rigid rotation, symmetry number and spin. Calculated vibrations are r²SCAN+rVV10's harmonic ones, of the whole molecule and of the surface's light atoms that it engages. A small imaginary one counts as real, and any under 50 cm⁻¹ is raised to that. Estimated vibrations come from a rule of ours, which turns a gas's rigid motions into soft vibrations and is fitted to calculated ones, so their prefactors are only typical ones. On 919 calculated states, most of them outside that fit, it misses the free energy's thermal part by 12% on average (about 13-fold in a rate at 280 °C), and by far more with bulky ligands, so it's shifted to match a like calculated state where there is one. For a bulky precursor that is bonded or reacting on an insulator's layer, that shift instead comes from fits of ours to how tightly its structure is held, made on about 4,000 calculated states. With each face left out in turn, they miss those states' thermal part by 5% on average (about threefold in a rate at 250 °C). They're less sure in the most crowded states, and at a top that is no saddle. On a conductor's layer the same fits are used, and are less sure, since they were made on insulators. They're corrected there by half of their mean miss on the clean face, for that precursor or else for others. Every site is taken to cover 0.2 nm², to match the calculated one, to ignore its neighbours and to trap each molecule that strikes it while it's empty. Desorption follows from that by detailed balance. “At once” marks a constant over kT/h, about 10¹³ s⁻¹, where this theory fails and no spread is given. A reaction's rate is how fast an unreacted site is converted for good, if that were its only reaction. A product can fall back until its by-product leaves, or until a further step uses it up, which is assumed to take a second. Only the time that a site spends unreacted is counted, so a rate can exceed that step's. A layer's group that leaves as a molecule counts as lost only once it's in the gas. An H atom that splits off an arriving molecule on a metal is assumed not to return. The rate includes the wait for a molecule, so it can't exceed the collisions, and methods that all reach that limit may still differ on the barrier. Tunnelling, other conformers and a weakly bound molecule's free gliding are left out, so the spread isn't the whole error. These are single steps on an ideal face, and not rates of growth.", "celsius": [150, 250, 350], "pressures_Pa": {"precursor": 10, "inhibitor": 100, "co-reactant": 100}}, "surfaces": {"Mo(110)": {"is": "bare Mo(110)", "work_function_eV": {"r²SCAN+rVV10": 4.74}}, "Si₃N₄": {"is": "amorphous Si₃N₄ with 4.3 NH₂ and 4.3 NH per nm²", "note": "This is one patch of 1.2 nm² of one glass, whose sites differ from each other and from other patches'. Its top has tetrahedra that share an edge, which may be unusually reactive.", "slab's_band_edges_from_the_vacuum_eV": {"r²SCAN+rVV10": {"highest_filled": -4.53, "lowest_empty": -0.76}, "HSE06-D3(BJ)": {"highest_filled": -5.15, "lowest_empty": -0.75}}}}, "precursor_on_the_clean_surfaces": {"Mo(110)": {"cell": "1.12 nm², 64 atoms before the gas, 3×3 k-points and 540 eV", "doubts": ["Some of these results are doubtful; see the notes after them."], "whole_molecule": {"held_by": "4 bonds between its Mo and the face's Mo, 10 bonds between its C and the face's Mo and 4 bonds between its O and the face's Mo", "shortest_distances_Å": {"its Mo to the face's Mo": 2.72, "its C to the face's Mo": 2.2, "its O to the face's Mo": 2.12}, "its_most_stretched_bond": "Mo–C, by 48%", "bader_charge_of_the_bound_molecule_e": -2.9, "binding_energy_eV": {"r²SCAN+rVV10": -5.95, "rev-vdW-DF2": -5.33, "optB88-vdW": -4.95, "spread": "1.00 eV (17%)"}, "vibrations": "calculated", "desorption": {"log10_prefactor_per_second_at_250_C": 20.7, "log10_rate_constant_per_second": {"r²SCAN+rVV10": [-52.1, -38.1, -28.7], "rev-vdW-DF2": [-44.7, -32.1, -23.7], "optB88-vdW": [-40.2, -28.5, -20.6], "spread": [11.9, 9.6, 8.1]}}}, "fastest_reaction_by_r²SCAN+rVV10_at_250_C": {"equation": "Mo(cht)(CO)₃ → Mo(cht)(CO)₂* + CO*", "doubts": ["Some of these results are doubtful; see the notes after them."], "sort": "scission of its Mo–CO bond", "lengths_at_its_top_Å": {"Mo–C, parting": 2.58}, "bader_charge_of_the_gas's_atoms_at_its_end_e": -3.26, "reaction_energy_eV": {"r²SCAN+rVV10": -6.26, "rev-vdW-DF2": -5.57, "optB88-vdW": -5.29, "spread": "0.97 eV (15%)"}, "vibrations": "calculated", "log10_prefactor_per_second_at_250_C": 12.4, "notes_on_the_results": {"doubts": ["By r²SCAN+rVV10 at 250 °C its product mostly falls back, so its rate rests on the assumed further step, and would be higher if that is quicker, as when its parts move apart on the metal or one of them desorbs.", "One of its bonds parts where no saddle was located, so its saddle is that of another stage.", "Its reaction energy is that of a lower form of the product, to which no way was calculated."]}}, "notes_on_the_results": {"doubts": ["The bound molecule has a bond far longer than in the gas (Mo–C, by 48%), so it's only loosely called whole. Its binding, and the barriers that count from it, are those of a molecule that has already opened or partly come apart."]}}}, "inhibitor_on_the_clean_surfaces": {"Mo(110)": {"cell": "1.12 nm², 64 atoms before the gas, 3×3 k-points and 510 eV", "whole_molecule": {"held_by": "1 bond between its N and the face's Mo", "shortest_distances_Å": {"its N to the face's Mo": 2.45}, "its_most_stretched_bond": "Si–N, by 5%", "bader_charge_of_the_bound_molecule_e": -0.12, "binding_energy_eV": {"r²SCAN+rVV10": -1.33, "rev-vdW-DF2": -1.1, "optB88-vdW": -1.15, "spread": "0.23 eV (17%)"}, "vibrations": "calculated", "desorption": {"log10_prefactor_per_second_at_250_C": 18.6, "log10_rate_constant_per_second": {"r²SCAN+rVV10": [3.2, 6.1, 8.1], "rev-vdW-DF2": [5.9, 8.4, 10.0], "optB88-vdW": [5.3, 7.9, 9.6], "spread": [2.7, 2.3, 1.9]}}}, "fastest_reaction_by_r²SCAN+rVV10_at_250_C": {"equation": "SiMe₃(NMe₂) → C₅H₁₄NSi* + H*, by C–H scission", "doubts": ["Some of these results are doubtful; see the notes after them."], "sort": "scission of one of its C–H bonds", "lengths_at_its_top_Å": {"C–H, parting": 1.43}, "bader_charge_of_the_gas's_atoms_at_its_end_e": -1.11, "reaction_energy_eV": {"r²SCAN+rVV10": -2.35, "rev-vdW-DF2": -2.03, "optB88-vdW": -1.97, "spread": "0.38 eV (16%)"}, "vibrations": "calculated", "log10_prefactor_per_second_at_250_C": 12.0, "notes_on_the_results": {"doubts": ["Its reaction energy is that of a lower form of the product, to which no way was calculated."]}}, "other_reactions": [{"equation": "SiMe₃(NMe₂) → SiC₄H₁₂N* + CH₃*", "doubts": ["Some of these results are doubtful; see the notes after them."], "r²SCAN+rVV10": {"reaction_energy_eV": -2.36}, "notes_on_the_results": {"doubts": ["Its reaction energy is that of a lower form of the product, to which no way was calculated."]}}, {"equation": "SiMe₃(NMe₂) → SiMe₃* + NMe₂*", "doubts": ["Some of these results are doubtful; see the notes after them."], "r²SCAN+rVV10": {"reaction_energy_eV": -2.42}, "notes_on_the_results": {"doubts": ["No path was found.", "On its path the molecule comes near its periodic image, so the values include that contact."]}}]}, "Si₃N₄": {"cell": "1.16 nm², 105 atoms before the gas, 1×1 k-points and 510 eV", "whole_molecule": {"held_by": "1 hydrogen bond between its N and the face's H", "shortest_distances_Å": {"its N to the face's H": 2.12}, "bader_charge_of_the_bound_molecule_e": 0.01, "binding_energy_eV": {"r²SCAN+rVV10": -0.71, "rev-vdW-DF2": -0.63, "optB88-vdW": -0.85, "HSE06-D3(BJ)": -0.76, "ωB97M-V": -0.79, "spread": "0.22 eV (31%)"}, "vibrations": "calculated", "desorption": {"log10_prefactor_per_second_at_250_C": 17.7, "log10_rate_constant_per_second": {"r²SCAN+rVV10": [10.6, 12.0, 12.9], "rev-vdW-DF2": [11.5, 12.8, "at once"], "optB88-vdW": [9.0, 10.7, 11.8], "HSE06-D3(BJ)": [10.0, 11.5, 12.5], "ωB97M-V": [9.7, 11.3, 12.3], "spread": [2.5, 2.1, null]}}}, "fastest_reaction_by_r²SCAN+rVV10_at_250_C": {"equation": "N–H* + SiMe₃(NMe₂) → N–SiMe₃* + HNMe₂", "sort": "exchange of its NMe₂ with the face's N–H", "lengths_at_its_top_Å": {"N–H, parting": 1.58, "H–N, forming": 1.1, "Si–N, forming": 2.41}, "reaction_energy_with_the_by_product_in_the_gas_eV": {"r²SCAN+rVV10": -0.42, "optB88-vdW": -0.43, "HSE06-D3(BJ)": -0.54, "ωB97M-V": -0.44}, "desorption_barrier_of_the_by_product_eV": {"r²SCAN+rVV10": 0.5, "rev-vdW-DF2": 0.45, "optB88-vdW": 0.59, "HSE06-D3(BJ)": 0.53, "ωB97M-V": 0.55, "spread": "0.14 eV (28%)"}, "vibrations": "calculated", "log10_prefactor_per_second_at_250_C": 11.4}}}, "inhibitor_layers": {"Mo(110)": {"form": "a layer of SiC₅H₁₄N from SiMe₃(NMe₂), held by C–Mo and N–Mo bonds (SiMe₃(NMe₂) → SiC₅H₁₄N* + ½ H₂)", "molecules_in_the_cell": 3, "molecules_per_nm2": 2.0, "height_Å": 5.5, "bonds_to_the_face": {"C–Mo": {"for_each_molecule": 2.3, "mean_Å": 2.36}, "N–Mo": {"for_each_molecule": 1.0, "mean_Å": 2.44}}, "share_of_the_face_hidden_from_above": 0.82, "widest_opening_from_above_Å": 1.9, "widest_opening_with_one_missing_Å": 7.2, "energy_of_adding_the_first_eV": {"r²SCAN+rVV10": -1.64, "rev-vdW-DF2": -1.46, "optB88-vdW": -1.42, "spread": "0.22 eV (13%)"}, "loss_by_heat": {"equation": "C₅H₁₄NSi* → CH₂* + C₄H₁₂NSi*", "doubts": ["Only the scission of one of each molecule's Si–C bonds was searched. Its other bonds may part far sooner.", "Some of these results are doubtful; see the notes after them."], "reaction_energy_eV": {"rev-vdW-DF2": -0.27, "optB88-vdW": -0.13}, "vibrations": "calculated and estimated", "log10_rate_of_crossing_its_top_per_molecule_per_second": {"r²SCAN+rVV10": [9.5, 10.1, 10.5], "rev-vdW-DF2": [9.8, 10.3, 10.7], "optB88-vdW": [8.6, 9.4, 9.9], "spread": [1.2, 0.9, 0.8]}, "notes_on_the_results": {"doubts": ["By r²SCAN+rVV10 at 250 °C its product mostly falls back, so its rate of crossing is an upper limit on its decomposing by this path.", "In C₅H₁₄NSi* → CH₂* + C₄H₁₂NSi* nothing was followed to the gas. Its products lie where the path ended, which may be far above their lowest places. So the molecule may decompose nearly as fast as it crosses that top."]}}, "loss_by_H₂": {"equation": "C₅H₁₄NSi* + H₂ → SiMe₃(NMe₂) + H*", "doubts": ["Some of these results are doubtful; see the notes after them."], "reaction_energy_with_the_by_product_in_the_gas_eV": {"r²SCAN+rVV10": 0.46, "rev-vdW-DF2": 0.46, "optB88-vdW": 0.58, "spread": "0.12 eV (26%)"}, "vibrations": "calculated", "notes_on_the_results": {"doubts": ["This is of H₂'s binding. The bound molecule has a bond far longer than in the gas (H–H, by 25%), so it's only loosely called whole.", "The layer is crowded, in that its weakest molecule gains 0.4 eV less than a lone one in r²SCAN+rVV10. Any one molecule's loss can relieve that, so a fast loss may only thin the layer."]}}}, "Si₃N₄": {"no_layer": "No layer was built, since by r²SCAN+rVV10 the whole molecule leaves within a second even at 100 °C, and no reaction that was found would leave a lasting product within an hour at 1 kPa and up to 400 °C."}}, "precursor_on_a_full_layer": {"Mo(110)": {"note": "These take the layer as given, though r²SCAN+rVV10 doesn't show it to stay at 150 or 250 or 350 °C.", "cell": "1.54 nm², with 151 atoms in the slab and its layer, 2×2 k-points and a cutoff of 540 eV", "not_searched": ["No attack on the inhibitor was searched, since none of the usual sorts suits it and this precursor.", "The products of scission of its Mo–CO bond didn't keep their bonds as DFT relaxed them."], "whole_molecule": {"held_by": "no bond or hydrogen bond, going by distances", "shortest_distances_Å": {"its O to an inhibitor's H": 2.42}, "height_of_its_Mo_above_the_undisturbed_layer's_highest_heavy_atom_Å": 2.1, "bader_charge_of_the_bound_molecule_e": -0.22, "binding_energy_eV": {"r²SCAN+rVV10": -0.59, "rev-vdW-DF2": -0.5, "optB88-vdW": -0.74, "spread": "0.24 eV (41%)"}, "vibrations": "estimated", "desorption": {"log10_rate_constant_per_second": {"r²SCAN+rVV10": [12.2, "at once", "at once"], "rev-vdW-DF2": ["at once", "at once", "at once"], "optB88-vdW": [10.5, 11.9, 12.9]}}}, "notes_on_the_results": {"doubts": ["The whole precursor binds more strongly once it has entered between the inhibitors, which is listed as a reaction."]}}}, "precursor_on_a_layer_with_one_molecule_missing": {"Mo(110)": {"note": "These take the layer as given, though r²SCAN+rVV10 doesn't show it to stay at 150 or 250 or 350 °C.", "cell": "1.54 nm², with 130 atoms in the slab and its layer, 2×2 k-points and a cutoff of 540 eV", "doubts": ["Some of these results are doubtful; see the notes after them."], "not_searched": ["No further reaction was searched, since in the learned potential the precursor reacts freely with the face itself."], "whole_molecule": {"held_by": "bonding of its Mo to the face's Mo, bonding of its C to the face's Mo and bonding of its O to the face's Mo", "shortest_distances_Å": {"its C to the face's Mo": 2.01, "its Mo to the face's Mo": 2.61}, "height_of_its_Mo_above_the_undisturbed_layer's_highest_heavy_atom_Å": -2.5, "bader_charge_of_the_bound_molecule_e": -3.45, "binding_energy_eV": {"r²SCAN+rVV10": -5.81, "rev-vdW-DF2": -5.18, "optB88-vdW": -5.01, "spread": "0.80 eV (14%)"}, "vibrations": "estimated", "desorption": {"log10_prefactor_per_second_at_250_C": 21.2, "log10_rate_constant_per_second": {"r²SCAN+rVV10": [-47.8, -34.6, -25.6], "rev-vdW-DF2": [-40.3, -28.5, -20.6], "optB88-vdW": [-38.3, -26.9, -19.2], "spread": [9.5, 7.7, 6.4]}}}, "other_reactions": [{"equation": "Mo(cht)(CO)₃ → its products* (Mo–C parted)", "doubts": ["Some of these results are doubtful; see the notes after them."], "r²SCAN+rVV10": {"reaction_energy_eV": -5.18}, "notes_on_the_results": {"doubts": ["No barrier was found.", "At 250 °C its product mostly falls back.", "That nothing hinders its way from the gas is the learned potential's finding alone."]}}], "notes_on_the_results": {"doubts": ["It counts as whole here, but has taken so much charge from the surface that it has all but reacted."]}}}, "comparison": {"about": "These are calculated steps on ideal slabs, and no forecast of whether or where a film grows, even where the methods agree. A rule that we built on such steps called 22 of 50 published cases of selective deposition rightly (44%), where always saying “no selectivity” gets 25. What follows comes from the same states as the rates above. The precursor's uptake is how often an empty site gains it for at least a second. Where the bound molecule stays that long, every collision is assumed to count, less any that a calculated saddle before that state turns back. Otherwise it's the collisions times the chance of its likeliest reaction that leaves its central atom there. It has a range where a product can fall back or carry that atom off, or where the whole molecule, if it ignored its neighbours, would fill most sites but leaves within a second, as the further step that uses that state up takes a second or no time. Where r²SCAN+rVV10 has a by-product leave within that second, its calculated exit is the further step, and gives no range. By our own criterion the inhibitor stays where a lone molecule takes the layer's form within 100 s at 100 Pa, and then can't return to the gas within a second. A form that loses an H to a metal, or an acidic one to a bare metallic nitride's N or a metal's adsorbed O (whose hop to the metal is assumed), stays instead unless it's over 0.2 eV uphill in free energy, with that H adsorbed or gone as H₂ at 0.1 Pa, and always where we lack the H's energy. The layer is then taken to be complete, unless heat removes one of its molecules, or takes one over the top of a scission on a metal (other than a β hydrogen's), within a second, which may only thin it, and the precursor then has no rate. Nor has it where a form that wouldn't last crosses such a top, or loses one of two fragments other than H, sooner than it returns to the gas. Otherwise, where no form stays the surface is taken to be clean, though a few molecules may still break there, and where only another form does, whose layer wasn't calculated, the precursor has no rate. A layer is full by our own cut-off on what a further molecule gains, and a missing molecule's site is as it was before the inhibitor came. Further bonds, cross-links and reactions of a molecule's leftover ligands are left out, and only a few sorts of loss were searched. A form that has given off a by-product is assumed not to return, though on a hydroxylated oxide it might, by taking a neighbouring OH's proton.", "the_inhibitor's_fate": {"Mo(110)": {"note": "These leave out a possible way of decomposing, which wasn't searched.", "r²SCAN+rVV10": ["thins or decomposes", "thins or decomposes", "thins or decomposes"], "rev-vdW-DF2": ["thins or decomposes", "thins or decomposes", "thins or decomposes"], "optB88-vdW": ["thins or decomposes", "thins or decomposes", "thins or decomposes"]}, "Si₃N₄": {"r²SCAN+rVV10": ["reacts too slowly to stay", "reacts too slowly to stay", "reacts too slowly to stay"], "rev-vdW-DF2": ["reacts too slowly to stay", "reacts too slowly to stay", "reacts too slowly to stay"], "optB88-vdW": ["reacts too slowly to stay", "reacts too slowly to stay", "reacts too slowly to stay"], "HSE06-D3(BJ)": ["reacts too slowly to stay", "reacts too slowly to stay", "reacts too slowly to stay"], "ωB97M-V": ["reacts too slowly to stay", "reacts too slowly to stay", "reacts too slowly to stay"]}}, "log10_of_the_precursor's_uptake_on_Mo(110)_over_that_on_Si₃N₄": {"without the inhibitor": {"r²SCAN+rVV10": ["6.9 to 13.5", "6.8 to 12.0", "6.7 to 11.0"], "rev-vdW-DF2": ["7.5 to 15.4", "7.3 to 13.5", "7.2 to 12.2"], "optB88-vdW": ["4.8 to 12.3", "5.1 to 11.0", "5.3 to 10.1"], "spread": [3.1, 2.5, 2.1]}}, "at_250_C": {"without the inhibitor": "By r²SCAN+rVV10, on Mo(110) the precursor binds by 5.9 eV and stays, and is assumed to be taken up at every collision, which is an upper limit, as any barrier on its way in is left out. On Mo(110) its bound state already has a bond far longer than in the gas, and so is partly reacted. On Si₃N₄ the precursor is taken up by reacting (Mo(cht)(CO)₃ → Mo(cht)(CO)₂* + CO), at about 10^-8 s⁻¹, or at very roughly 10^-3 s⁻¹ if the product of another path (N–H* + Mo(cht)(CO)₃ → N–Mo(CO)₃(cht·H)*), which can fall back, is used up at once. Its calculated uptake is at least tenfold faster on Mo(110) by all 3 methods."}}, "run_times": {"about": "Measured hours of all the calculations that this pair draws on, most of which other records share. A card is a GPU.", "programs": ["dft", "dft", "PET-MAD-S 1.6.0", "simple-dftd3 1.7"], "r²SCAN+rVV10": {"core_hours": 1756.54, "card_hours": 0.48}, "rev-vdW-DF2": {"core_hours": 132.37}, "optB88-vdW": {"core_hours": 130.93}, "HSE06-D3(BJ)": {"core_hours": 2.06, "card_hours": 0.08}, "ωB97M-V": {"core_hours": 11.39, "card_hours": 0.16}, "searches, and other runs": {"core_hours": 466.34, "card_hours": 0.2}}}